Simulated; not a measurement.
{"formula": "CaLaCrTiO6", "space_group": "Pc", "property": "Bader charges", "method": {"name": "r²SCAN+U (U = 1 eV on Cr and 1.4 eV on Ti), with Bader's analysis of the density", "program": "our DFT code", "known_error": "In our tests on over 100 crystals, our DFT code's and VASP's mean charges of an element differed by 0.01 e in the median, and by about 0.3 e at most, in perchlorates, where our DFT code's match a calculation with all the electrons."}, "notes": ["A Bader charge is not an oxidation state: in a salt it's usually smaller, and in an alloy it also counts how the atoms share the space.", "Our own script averages the atoms' charges, and gives any maximum of the density on a bond between two like atoms of a non-metal or metalloid to those atoms.", "The remaining notes are on the crystal's structure and ground state.", "In our tests on oxides, the gap in r²SCAN with a U missed measured ones by 0.5 eV on average, and was about as often too wide as too narrow.", "r²SCAN+U can choose the wrong magnetic order, or give one to a crystal that really has none."], "values": {"mean_charges_e": {"Ca": 1.61, "La": 2.15, "Cr": 1.88, "Ti": 2.36, "O": -1.33}, "mean_basin_volumes_Å3": {"Ca": 11.6, "La": 17.0, "Cr": 7.4, "Ti": 6.6, "O": 12.1}}, "structure": {"cell": {"a": 5.449, "b": 5.483, "c": 9.446, "beta": 125.23}, "sites": [["Ca", "2a", 0, 0.2113, 0], ["La", "2a", 0.4877, 0.2764, 0.5009], ["Cr", "2a", 0.7414, 0.2509, 0.2499], ["Ti", "2a", 0.2432, 0.25, 0.7515], ["O", "2a", 0.0602, 0.0304, 0.2857], ["O", "2a", 0.4128, 0.4658, 0.2102], ["O", "2a", 0.4869, 0.0322, 0.7157], ["O", "2a", 0.5663, 0.2625, 0.9985], ["O", "2a", 0.9279, 0.2328, 0.502], ["O", "2a", 0.9963, 0.4611, 0.7896]], "relaxed_in": "r²SCAN+U (U = 1 eV on Cr and 1.4 eV on Ti)", "starting_structure": "a calculated one from the Materials Project"}, "ground_state": {"method": "r²SCAN+U", "program": "our DFT code", "energy_above_hull_meV_per_atom": 2, "magnetic_order": "antiferromagnetic"}, "run_times": {"this_property": ["Our DFT code, r²SCAN+U single point with Bader charges (20 atoms, 200 k-points, spin-polarised): 67 s on 16 vCPUs (AMD EPYC)."]}}